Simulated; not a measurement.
{"formula": "MgIrPtAl", "space_group": "F-43m", "property": "plasma frequency and Fermi velocity", "method": {"name": "r²SCAN", "program": "The DFT code and BoltzTraP2 26.3.1", "known_error": "In our tests on 28 metals, its plasma frequencies missed the measured ones by 13% in the median and were mostly too high, most of all in the magnets Fe and FeSn, at 1.7 and 2.6 times the measured."}, "notes": ["BoltzTraP2 interpolated the bands from 120 irreducible k-points. The sums over the Fermi surface are at 300 K, without spin–orbit coupling. The plasma frequency is Drude's, unscreened. All electrons are taken to have one mean free path λ, which isn't calculated. Correlations that make electrons heavier are left out."], "values": {"plasma_frequency_eV": 5.59, "rms_fermi_velocity_1e5_m_per_s": 7.11, "resistivity_times_mean_free_path_1e-16_ohm_m2": 14.2}, "structure": {"cell": {"a": 6.106}, "sites": [["Mg", "4a", 0, 0, 0], ["Ir", "4c", 0.25, 0.25, 0.25], ["Pt", "4d", 0.75, 0.75, 0.75], ["Al", "4b", 0.5, 0.5, 0.5]], "relaxed_in": "r²SCAN", "starting_structure": "a calculated one from the Alexandria database"}, "ground_state": {"method": "r²SCAN", "program": "dft", "energy_above_hull_meV_per_atom": 102, "magnetic_order": "none"}, "notes_on_the_results": {"notes": ["On their own k-mesh, these sums have 0.34 states per eV and atom at the Fermi level."]}, "run_times": {"this_property": ["r²SCAN single point with band energies, 3 runs (4 atoms, 9×9×9 k-mesh): from 6 s (bands at 56 k-points) to 11 s (bands at 320 k-points) on 4 vCPUs (AMD EPYC), summing to 25 s.", "BoltzTraP2, band interpolation and Boltzmann transport, 2 runs (4 atoms, 5 bands): 10 s (56 irreducible k-points) and 10 s (120 irreducible k-points) on 4 vCPUs (Intel Xeon).", "Together these used 3.0 vCPU-minutes."]}}